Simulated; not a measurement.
{"formula": "CN3SO2F3", "space_group": "P2_1/c", "property": "relaxed structure and formation energy", "method": {"name": "r²SCAN+rVV10", "program": "dft", "known_error": "On crystals of molecules or chains in our tests, it missed measured formation enthalpies by 0.07 eV per atom and volumes by 3% on average. Its competing phases and elements may have used any of our builds. Put on one zero, their energies agreed within 0.13 meV per atom in nine of ten, but about one magnetic run in fifty ended in another state."}, "notes": ["The hull is built from a list of measured and predicted phases of these elements, in the same method. Most of those were relaxed by a learned potential and then loosely by DFT, which in a few left the potential's cell as it was.", "The cohesive energy is relative to free atoms, and not to free molecules.", "A label such as N1 counts that element's sites, in the structure's order.", "Our list of phases has no other structure of this formula, so none was compared.", "In a crystal of molecules, the gap in r²SCAN+rVV10 was typically 35 to 45% narrower than by G₀W₀ in our tests."], "values": {"formation_energy_eV_per_atom": -0.771, "energy_above_hull_meV_per_atom": 380, "cohesive_energy_eV_per_atom": 4.12, "band_gap_eV": 5.07, "gap_is_direct": false, "least_direct_gap_eV": 5.15, "density_g_per_cm3": 2.16, "volume_Å3_per_atom": 13.48, "magnetic_order": "none", "dimensions_of_bonding": 0, "is_polar": false, "nearest_neighbours_Å": {"N–N": 1.12, "C–F": 1.32, "S–O": 1.42}, "neighbours": {"C": "3 F (1 at 1.32 and 2 at 1.33 Å) and 1 S at 1.87 Å", "N1": "1 N at 1.25 Å and 1 S at 1.68 Å (N–N–S 113°)", "N2": "2 N at 1.12 and 1.25 Å (174° apart)", "N3": "1 N at 1.12 Å", "S": "2 O at 1.42 and 1.43 Å (124° apart), 1 N at 1.68 Å and 1 C at 1.87 Å", "O1 and O2": "1 S at 1.42 to 1.43 Å", "F1, F2 and F3": "1 C at 1.32 to 1.33 Å"}, "lowest_mixture_of_other_formulas": [{"formula": "N2", "space_group": "P4_2/mnm", "share_of_atoms": 0.3, "formation_energy_eV_per_atom": -0.047, "structure_is_from": "the Materials Project"}, {"formula": "SOF2", "space_group": "P2_1/c", "share_of_atoms": 0.3, "formation_energy_eV_per_atom": -1.651, "structure_is_from": "the Materials Project"}, {"formula": "CF4", "space_group": "C2/c", "share_of_atoms": 0.188, "formation_energy_eV_per_atom": -2.036, "structure_is_from": "the Materials Project"}, {"formula": "CO2", "space_group": "Pa-3", "share_of_atoms": 0.188, "formation_energy_eV_per_atom": -1.384, "structure_is_from": "the Materials Project"}, {"formula": "S", "share_of_atoms": 0.025}], "energy_above_that_mixture_meV_per_atom": 380}, "measured": ["Measured at 150 K: a = 5.067 Å, b = 17.014 Å, c = 7.004 Å and β = 106.13° (Zeng et al., The journal of physical chemistry. A, 2010; COD 1502704). The relaxed volume is 7.1% smaller. In the measured cell, the relaxed fractional coordinates put every atom within 0.26 Å of its measured place.", "Measured: volume 14.50 Å³/atom (150 K, diffraction)."], "structure": {"cell": {"a": 5.077, "b": 16.397, "c": 6.743, "beta": 106.18}, "sites": [["C", "4e", 0.0933, 0.0809, 0.2298], ["N", "4e", 0.2968, 0.1982, 0.5204], ["N", "4e", 0.4145, 0.1608, 0.6823], ["N", "4e", 0.4639, 0.6323, 0.6698], ["S", "4e", 0.009, 0.6582, 0.1024], ["O", "4e", 0.1224, 0.6129, 0.9648], ["O", "4e", 0.1533, 0.721, 0.2346], ["F", "4e", 0.1145, 0.5295, 0.3378], ["F", "4e", 0.1509, 0.1174, 0.072], ["F", "4e", 0.3122, 0.0404, 0.3394]], "relaxed_in": "r²SCAN+rVV10", "before_relaxation": {"source": "a measured one from the Crystallography Open Database", "space_group": "P2_1/c", "cell": {"a": 5.067, "b": 17.014, "c": 7.004, "beta": 106.13}, "sites": [["C", "4e", 0.082, 0.0824, 0.2335], ["N", "4e", 0.276, 0.1996, 0.4933], ["N", "4e", 0.3908, 0.1656, 0.6577], ["N", "4e", 0.4912, 0.6411, 0.6974], ["S", "4e", 0.0226, 0.6595, 0.1201], ["O", "4e", 0.141, 0.6197, 0.9867], ["O", "4e", 0.1651, 0.7163, 0.2566], ["F", "4e", 0.1333, 0.5388, 0.3509], ["F", "4e", 0.1818, 0.1129, 0.0959], ["F", "4e", 0.2715, 0.0376, 0.3506]]}}, "notes_on_the_results": {"notes": ["DFT reaches this structure both by itself and after a learned potential has taken the relaxation's first steps. No distortion of lower symmetry was looked for, except any that an order of spins or orbitals brings, so the crystal may be unstable against one.", "Its volume ends 7% smaller than in the measured structure from which it began. The calculation leaves out thermal and zero-point expansion.", "The strongest bonds, judged by their lengths, form separate CN₃SO₂F₃ groups, and the shortest contact between those is F–F at 2.79 Å.", "The formation energy is relative to graphite, N₂ molecules, orthorhombic S₈, O₂ molecules and F₂ molecules.", "The relaxed crystal is itself among the listed phases, and the Materials Project or the COD lists a sample in its space group.", "No moments survive from a start with parallel spins.", "The band gap is indirect, from a point near k = (0.35, 0, −0.15) to a point near k = (0.19, 0, −0.53). The least direct gap lies at a point near k = (0.4, 0.08, 0.28). Here k is in the reciprocal axes of the conventional cell."]}, "run_times": {"relaxation_and_ground_state": ["The learned potential PET-MAD, first guess at the structure, which DFT may not use (40 atoms): 22 s on 4 vCPUs (AMD EPYC).", "r²SCAN+rVV10 single point, 2 runs (40 atoms, 18 k-points, spin-polarised): 26 to 33 s each on 4 vCPUs.", "r²SCAN+rVV10 relaxation, 2 runs (40 atoms): 33 s (10 k-points, 8 steps) and 78 s (18 k-points, 15 steps) on 4 vCPUs (Intel Xeon 6975P-C).", "r²SCAN+rVV10 relaxation, 3 runs (40 atoms): from 12 s (20 k-points, 2 steps) to 18 s (80 k-points, 2 steps) on 16 vCPUs (AMD EPYC), summing to 46 s.", "r²SCAN+rVV10 single point with band energies, 2 runs (40 atoms, 20 k-points): 12 s (bands at 45 k-points) and 20 s (bands at 57 k-points) on 16 vCPUs (AMD EPYC).", "r²SCAN+rVV10 single point with band energies (40 atoms, 20 k-points, bands at 35 k-points): 43 s on 4 vCPUs (Intel Xeon 6975P-C).", "Together these used 36 vCPU-minutes."]}}